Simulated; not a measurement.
{"formula": "Y2NiIr3P4", "space_group": "P-4m2", "property": "optical response and colour of a metal", "method": {"name": "r²SCAN", "program": "dft", "known_error": "In our tests on 21 metals, its reflectance near 633 nm missed the measured one by 4 percentage points in the median, but by 19 to 28 in copper, TiN and AuAl₂, and in an earlier test by 38 in VN."}, "notes": ["The spectrum is that of independent particles, without local fields or spin–orbit coupling. The free electrons' damping isn't calculated, but taken as 0.1 eV. The transitions between bands are smeared by 0.1 eV, and their lifetimes, which would smooth peaks and dips, are left out.", "A reflectance is a flat surface's at normal incidence, and the colour is that of its mirror reflection in daylight. They and ε are means over polarisations. The film is free-standing and has that mean ε, and the sunlight is AM1.5G. The sphere is far smaller than the wavelength, and a value for a range is a mean over photon energy. The dip is the lowest clear local minimum from 390 to 750 nm, and its place is only rough.", "The lowest plasmon is taken as the first energy at which ε₁ rises through zero with an ε₂ under 2, or under 5 if that zero is sharp. The strongest peak of energy loss can lie far higher. Over 8 eV ε₁ often grazes zero, so the plasmon can be many eV wide, and another zero could have counted. Its energy hasn't been tested against measurement."], "values": {"unscreened_plasma_energy_of_free_electrons_eV": 3.9, "least_unscreened_plasma_energy_over_polarisations_eV": 2.77, "polarisation_of_plasmon_and_onset": "across c", "lowest_plasmon_eV": 20.18, "interband_onset_eV": null, "reflectance_percent": {"450 nm": 40, "550 nm": 38, "633 nm": 44, "650 nm": 45}, "permittivity_at_633_nm": {"ε1": 0.81, "ε2": 12}, "dip_in_reflectance": {"wavelength_nm": 520, "reflectance_percent": 37}, "interband_ε2": {"0.5 eV": 59, "0.75 eV": 33, "1 eV": 26, "1.25 eV": 19, "1.5 eV": 16, "2 eV": 11, "3 eV": 11, "5 eV": 8.4}, "colour_CIELAB": {"L*": 69, "a*": 5, "b*": -1, "C*": 5}, "sunlight_absorbed_by_an_opaque_piece_percent": 48, "daylight_through_a_10_nm_film_percent": 38, "width_of_hyperbolic_range_eV": 0.0, "absorption_of_a_small_sphere_in_water_um2_per_um3": {"400 to 700 nm": 16, "700 to 1350 nm": 8.1}, "mean_interband_ε2_from_800_to_2500_nm": 28}, "structure": {"cell": {"a": 4.116, "c": 9.345}, "sites": [["Y", "2g", 0, 0.5, 0.2539], ["Ni", "1a", 0, 0, 0], ["Ir", "1b", 0.5, 0.5, 0], ["Ir", "2g", 0, 0.5, 0.6154], ["P", "1c", 0.5, 0.5, 0.5], ["P", "1d", 0, 0, 0.5], ["P", "2g", 0, 0.5, 0.8674]], "relaxed_in": "r²SCAN", "starting_structure": "a calculated one from the Alexandria database"}, "ground_state": {"method": "r²SCAN", "program": "dft", "energy_above_hull_meV_per_atom": 86, "magnetic_order": "none"}, "notes_on_the_results": {"notes": ["The free electrons' plasma energy is 3.90 eV (4.4 across c and 2.8 along c). The plasmon is given for light polarised across c, where the crystal conducts best. That polarisation's ε₁ first rises through zero at 1.72 eV, but with an ε₂ of 11 that is too damped to count as a plasmon. The lowest zero that is sharp, or has little loss, is the plasmon at 20.18 eV.", "For light polarised across c, the ε₂ of the transitions between bands is already over 1 at 0.3 eV, the lowest energy that is looked at, so no onset is given. A clear window, in which it stays under 1 just above the plasmon, is looked for only where the plasmon lies under 5 eV.", "At 633 nm, by axis, ε is 1.5 + 11i across c and −0.50 + 15i along c. Depending on the polarisation, it reflects 42% across c and 49% along c, a contrast of 8 points by the unrounded values.", "The absorption of a small sphere of it in water has no strong, clear peak between 0.5 and 5 eV, but rises to 44 μm² per μm³ by 5 eV. The sphere's plasmon needs ε₁ near −3.5 and a small ε₂.", "From 0.55 eV to 1.04 eV, ε₁ is negative for one polarisation and positive for another, and that is the widest of several such stretches. But to count as hyperbolic it has to be larger in size than ε₂ in both, and no such range is 0.05 eV wide. Within that stretch it comes nearest at 0.84 eV, where ε is −27 + 26i across c and 6.5 + 40i along c."]}, "run_times": {"this_property": ["r²SCAN single point with independent-particle optics (10 atoms, 384 k-points, 192-point k-mesh for the optics, 135 bands, k·p interpolation between the k-points): 69 s on 4 vCPUs (AMD EPYC)."]}}